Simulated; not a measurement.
{"formula": "HfTiPd4", "space_group": "C2/m", "property": "plasma frequency and Fermi velocity", "method": {"name": "r²SCAN", "program": "The DFT code and BoltzTraP2 26.3.1", "known_error": "In our tests on 28 metals, its plasma frequencies missed the measured ones by 13% in the median and were mostly too high, most of all in the magnets Fe and FeSn, at 1.7 and 2.6 times the measured."}, "notes": ["BoltzTraP2 interpolated the bands from 1583 irreducible k-points. The sums over the Fermi surface are at 300 K, without spin–orbit coupling. The plasma frequency is Drude's, unscreened. All electrons are taken to have one mean free path λ, which isn't calculated. Correlations that make electrons heavier are left out."], "structure": {"cell": {"a": 4.72, "b": 8.668, "c": 4.714, "beta": 94.7}, "sites": [["Hf", "2a", 0, 0, 0], ["Ti", "2d", 0, 0.5, 0.5], ["Pd", "4g", 0, 0.3408, 0], ["Pd", "4h", 0, 0.1614, 0.5]], "relaxed_in": "r²SCAN", "starting_structure": "a calculated one from the Alexandria database"}, "values": {"plasma_frequency_eV": 4.38, "rms_fermi_velocity_1e5_m_per_s": 4.91, "resistivity_times_mean_free_path_1e-16_ohm_m2": 13.7, "lowest_plasma_frequency_eV": 3.78, "highest_plasma_frequency_eV": 4.9, "resistivity_times_mean_free_path_along_best_axis_1e-16_ohm_m2": 10.5, "resistivity_times_mean_free_path_along_worst_axis_1e-16_ohm_m2": 19.2}, "ground_state": {"method": "r²SCAN", "program": "dft", "energy_above_hull_meV_per_atom": 52, "magnetic_order": "none"}, "notes_on_the_results": {"notes": ["The plasma frequency is 4.90 eV at 7° from [10−1], 4.37 at 7° from [101] and 3.78 along b, with a root mean square of 4.38. On their own k-mesh, these sums have 0.49 states per eV and atom at the Fermi level.", "The resistivity times λ is 10.5 × 10⁻¹⁶ Ω m² along [10−1], 13.8 along [101] and 19.2 along b, with a harmonic mean of 13.7."]}, "run_times": {"this_property": ["r²SCAN single point with band energies (6 atoms, 432 k-points, bands at 230 k-points): 55 s on 4 vCPUs (Intel Xeon).", "r²SCAN single point with band energies, 5 runs (6 atoms, 432 k-points): from 8 s (bands at 320 k-points) to 14 s (bands at 791 k-points) on 16 vCPUs (AMD EPYC), summing to 54 s.", "BoltzTraP2, band interpolation and Boltzmann transport, 3 runs (6 atoms, 4 bands): from 5 s (583 irreducible k-points) to 13 s (1,583 irreducible k-points) on 4 vCPUs (AMD EPYC), summing to 24 s.", "Together these used 20 vCPU-minutes."]}}